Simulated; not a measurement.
{"formula": "Na2AuAs", "space_group": "Cmcm", "property": "relaxed structure and formation energy", "method": {"name": "r²SCAN", "program": "dft", "known_error": "On compounds other than oxides and halides in our tests, it missed measured formation enthalpies by 0.06 eV per atom and volumes by 1.6% on average. Its competing phases and elements may have used any of our builds. Put on one zero, their energies agreed within 0.13 meV per atom in nine of ten, but about one magnetic run in fifty ended in another state."}, "notes": ["A learned potential took the relaxation's first steps, and DFT finished it. No distortion of lower symmetry was looked for, except any that an order of spins or orbitals brings, so the crystal may be unstable against one.", "The values with spin–orbit coupling rest on a further run, with no atom moved. All the others leave it out.", "The hull is built from a list of measured and predicted phases of these elements, in the same method. Most of those were relaxed by a learned potential and then loosely by DFT, which in a few left the potential's cell as it was.", "In our tests the cohesive energies of 22 transition metals missed by 0.4 eV per atom on average, and a compound carries its elements' errors in proportion.", "The formation energy is relative to bcc Na, fcc Au and black As (not its usual form).", "Our list of phases has no other structure of this formula, so none was compared.", "With spin–orbit coupling a gap in r²SCAN is usually too narrow, so it needn't be nearer the real one than the gap without."], "caution": "Some of these results are doubtful; see the notes after them.", "structure": {"cell": {"a": 8.792, "b": 7.092, "c": 5.755}, "sites": [["Na", "8g", 0.1792, 0.3464, 0.25], ["Au", "4a", 0, 0, 0], ["As", "4c", 0, 0.71, 0.25]], "relaxed_in": "r²SCAN", "before_relaxation": {"source": "a calculated one from the Materials Project", "space_group": "Cmcm", "cell": {"a": 8.769, "b": 7.084, "c": 5.758}, "sites": [["Na", "8g", 0.1791, 0.3467, 0.25], ["Au", "4a", 0, 0, 0], ["As", "4c", 0, 0.7097, 0.25]]}}, "values": {"formation_energy_eV_per_atom": -0.589, "energy_above_hull_meV_per_atom": 0, "cohesive_energy_eV_per_atom": 2.7, "band_gap_eV": 0.58, "gap_is_direct": false, "least_direct_gap_eV": 0.62, "density_g_per_cm3": 5.88, "volume_Å3_per_atom": 22.43, "magnetic_order": "none", "formation_energy_with_spin_orbit_eV_per_atom": -0.589, "band_gap_with_spin_orbit_eV": 0.44, "least_direct_gap_with_spin_orbit_eV": 0.5, "dimensions_of_bonding": 3, "is_polar": false, "nearest_neighbours_Å": {"Au–As": 2.51, "Na–As": 2.98}, "neighbours": {"Na": "4 As (1 at 2.98, 1 at 3.02 and 2 at 3.30 Å), 1 Na at 3.15 Å and 4 Au (2 at 3.25 and 2 at 3.35 Å)", "Au": "2 As at 2.51 Å (180° apart), 2 Au at 2.88 Å and 8 Na (4 at 3.25 and 4 at 3.35 Å)", "As": "2 Au at 2.51 Å (70° apart) and 8 Na (2 at 2.98, 2 at 3.02 and 4 at 3.30 Å)"}, "lowest_mixture_of_other_formulas": [{"formula": "Na5AuAs2", "space_group": "R-3m", "share_of_atoms": 0.5, "formation_energy_eV_per_atom": -0.571, "structure_is_by_analogy": true}, {"formula": "Na3Au3As2", "space_group": "R-3m", "share_of_atoms": 0.5, "formation_energy_eV_per_atom": -0.455, "structure_is_from": "OQMD"}], "energy_above_that_mixture_meV_per_atom": -76}, "notes_on_the_results": {"notes": ["With a gap as narrow as this crystal's, r²SCAN can put the wrong valley lowest, as it does in Ge.", "Through its 4 As, Na shares a face with 1 Na, edges with 6 Na, and corners with 13 Na (Na–As–Na 78 to 166°). That count leaves out Au.", "The relaxed crystal is itself among the listed phases, one from the Materials Project, and the Materials Project or the COD lists a sample in its space group.", "No moments survive from a start with parallel spins.", "The band gap is indirect, from a point near k = (0, 0.57, 0) to Γ. The least direct gap lies at the zone-boundary point k = (1, 0, 0). Here k is in the reciprocal axes of the conventional cell.", "At its size, the gap in r²SCAN is typically 20 to 40% too narrow, by our tests, and can be under half the real one."]}, "run_times": {"relaxation_and_ground_state": ["r²SCAN single point, 4 runs (8 atoms): from 9 s (48 k-points, spin-polarised) to 14 s (256 k-points) on 4 vCPUs (AMD EPYC), summing to 46 s.", "r²SCAN relaxation (8 atoms, 96 k-points, 6 steps): 20 s on 4 vCPUs (AMD EPYC).", "r²SCAN single point with band energies, 2 runs (8 atoms, 144 k-points): 12 s (bands at 36 k-points) and 17 s (bands at 134 k-points) on 4 vCPUs (AMD EPYC).", "r²SCAN+SOC single point with band energies, 2 runs (8 atoms, 72 k-points): 7 s (bands at 9 k-points) and 8 s (with a search for the band edges over many further k-points) on 16 vCPUs (AMD EPYC).", "Together these used 10 vCPU-minutes."]}}